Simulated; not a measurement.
{"formula": "ThNi5", "space_group": "P6/mmm", "property": "vacancy", "of": {"defect": "Ni vacancy", "site": ["Ni", "2c", "1/3", "2/3", 0], "charge": 0}, "method": {"name": "r²SCAN supercell, relaxed in a fixed cell", "program": "dft", "known_error": "In 25 pure metals the vacancy's energy was 0.3 eV from the measured one on average and up to 1.1 eV off; no alloy or metallic compound was checked, and of magnetic compounds only two oxides, whose O vacancies were 0.3 and 0.9 eV too high."}, "notes": ["Those differ slightly, which adds to the error of any difference between the runs, and can by itself fail a check.", "It is in a ferromagnetic supercell of 48 atoms that repeats every 9.3 Å.", "In the compound the chemical potential of Ni is at most its element's, and wherever it is lower, the vacancy costs less by as much.", "An element's sites are numbered in the order in which the structure lists them.", "The values leave out spin–orbit coupling."], "caution": "The crystal's structure or ground state is in some doubt; see the notes after the results.", "structure": {"cell": {"a": 4.905, "c": 3.951}, "sites": [["Th", "1a", 0, 0, 0], ["Ni", "2c", "1/3", "2/3", 0], ["Ni", "3g", 0.5, 0, 0.5]], "relaxed_in": "r²SCAN", "starting_structure": "a measured one from the Crystallography Open Database"}, "values": {"formation_energy_with_its_atom_put_in_its_element_eV": 1.02, "the_same_with_no_atom_moved_eV": 1.16, "element_as": "ferromagnetic fcc Ni (space group Fm-3m)", "change_of_net_moment_muB": -0.5}, "ground_state": {"method": "r²SCAN", "program": "dft", "energy_above_hull_meV_per_atom": 0, "magnetic_order": "ferromagnetic"}, "notes_on_the_results": {"notes": ["Of the sites that DFT relaxed, the cheapest is Ni1.", "Relaxing moves the nearest atoms: 9 Ni by under 0.01 Å on average; 3 Th by 0.13 Å inwards.", "A learned potential (PET-OMat) gave DFT its first guesses, and found no other low minimum by pushing the atoms around this vacancy. Also relaxed: Ni2, 0.87 eV higher (its largest move is Ni's 0.04 Å). That comparison is only on the relaxation's coarser k-points.", "The remaining notes are on the crystal's structure and ground state.", "DFT often gives a metal weak moments that the real one lacks, so this one's may not be real."]}, "run_times": {"this_property": ["The learned potential PET-OMat, relaxations of a supercell with a vacancy (47 atoms, 2 defect positions): 29 s on 16 vCPUs (AMD EPYC).", "r²SCAN relaxation in a fixed cell (47 atoms, 3×3×3 k-mesh, spin-polarised, 4 steps): 3.3 min on 4 vCPUs (Intel Xeon 6975P-C).", "r²SCAN relaxation in a fixed cell, 2 runs (3×3×3 k-mesh, spin-polarised): 51 s (47 atoms, 4 steps) and 1.9 min (48 atoms, 5 steps) on 16 vCPUs.", "r²SCAN single point (6 atoms, 1,920 k-points, spin-polarised): 12 min on 4 vCPUs (Intel Xeon 6975P-C).", "r²SCAN single point, 3 runs (spin-polarised): from 7 s (6 atoms, 216 k-points) to 6.4 min (47 atoms, 3×3×3 k-mesh) on 4 vCPUs, summing to 11 min.", "r²SCAN single point (47 atoms, 240 k-points, spin-polarised): 6.4 min on 16 vCPUs (AMD EPYC).", "Together these used 4.4 vCPU-hours.", "Its runs, timed or not, include those on the perfect crystal, but not any shared ones behind its element's energy."]}}